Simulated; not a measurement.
{"formula": "Zr2ON2", "space_group": "P1", "property": "electric field gradients and quadrupole couplings", "method": {"name": "r²SCAN", "program": "dft", "known_error": "In our tests on 74 crystals, 83 quadrupole couplings of various elements lay typically 10% from the measured ones, and within 25% four times in five, though small ones can be far off."}, "notes": ["The gradients are for atoms at rest. Vzz is the tensor's principal value of largest size. A coupling is the size of eQVzz/h, for the isotope's tabulated quadrupole moment Q (Stone, IAEA, INDC(NDS)-0833, 2021). A site's number counts its element's sites in the structure's order.", "The remaining notes are on the crystal's structure and ground state.", "The gap in r²SCAN is typically 20 to 30% too narrow, by our tests."], "caution": "Some of these results are doubtful; see the notes after them.", "values": {"sites": {"Zr1": {"Vzz_1e21_V_per_m2": -5.53, "asymmetry": 0.9, "isotope": "91Zr", "quadrupole_coupling_size_MHz": 23.5, "highest_NQR_line_MHz": 6.33}, "Zr2": {"Vzz_1e21_V_per_m2": -10.9, "asymmetry": 0.75, "isotope": "91Zr", "quadrupole_coupling_size_MHz": 46.5, "highest_NQR_line_MHz": 12.8}, "Zr3": {"Vzz_1e21_V_per_m2": -10.7, "asymmetry": 0.73, "isotope": "91Zr", "quadrupole_coupling_size_MHz": 45.4, "highest_NQR_line_MHz": 12.6}, "Zr4": {"Vzz_1e21_V_per_m2": -4.93, "asymmetry": 0.22, "isotope": "91Zr", "quadrupole_coupling_size_MHz": 21.0, "highest_NQR_line_MHz": 6.23}, "Zr5": {"Vzz_1e21_V_per_m2": 12.5, "asymmetry": 0.35, "isotope": "91Zr", "quadrupole_coupling_size_MHz": 53.3, "highest_NQR_line_MHz": 15.6}, "Zr6": {"Vzz_1e21_V_per_m2": 13.3, "asymmetry": 0.29, "isotope": "91Zr", "quadrupole_coupling_size_MHz": 56.7, "highest_NQR_line_MHz": 16.7}, "Zr7": {"Vzz_1e21_V_per_m2": -7.4, "asymmetry": 0.78, "isotope": "91Zr", "quadrupole_coupling_size_MHz": 31.5, "highest_NQR_line_MHz": 8.64}, "Zr8": {"Vzz_1e21_V_per_m2": -7.09, "asymmetry": 0.05, "isotope": "91Zr", "quadrupole_coupling_size_MHz": 30.2, "highest_NQR_line_MHz": 9.05}, "Zr9": {"Vzz_1e21_V_per_m2": 11.3, "asymmetry": 0.79, "isotope": "91Zr", "quadrupole_coupling_size_MHz": 48.1, "highest_NQR_line_MHz": 13.2}, "Zr10": {"Vzz_1e21_V_per_m2": 9.61, "asymmetry": 0.79, "isotope": "91Zr", "quadrupole_coupling_size_MHz": 40.9, "highest_NQR_line_MHz": 11.2}, "Zr11": {"Vzz_1e21_V_per_m2": -5.03, "asymmetry": 0.3, "isotope": "91Zr", "quadrupole_coupling_size_MHz": 21.4, "highest_NQR_line_MHz": 6.31}, "Zr12": {"Vzz_1e21_V_per_m2": -9.46, "asymmetry": 0.5, "isotope": "91Zr", "quadrupole_coupling_size_MHz": 40.2, "highest_NQR_line_MHz": 11.6}, "Zr13": {"Vzz_1e21_V_per_m2": 12.9, "asymmetry": 0.34, "isotope": "91Zr", "quadrupole_coupling_size_MHz": 54.8, "highest_NQR_line_MHz": 16.1}, "Zr14": {"Vzz_1e21_V_per_m2": 14.4, "asymmetry": 0.36, "isotope": "91Zr", "quadrupole_coupling_size_MHz": 61.2, "highest_NQR_line_MHz": 17.9}, "Zr15": {"Vzz_1e21_V_per_m2": 9.85, "asymmetry": 0.77, "isotope": "91Zr", "quadrupole_coupling_size_MHz": 41.9, "highest_NQR_line_MHz": 11.5}, "Zr16": {"Vzz_1e21_V_per_m2": -9.88, "asymmetry": 0.82, "isotope": "91Zr", "quadrupole_coupling_size_MHz": 42.0, "highest_NQR_line_MHz": 11.5}, "O1": {"Vzz_1e21_V_per_m2": 1.86, "asymmetry": 0.53, "isotope": "17O", "quadrupole_coupling_size_MHz": 1.15, "highest_NQR_line_MHz": 0.33}, "O2": {"Vzz_1e21_V_per_m2": 1.89, "asymmetry": 0.75, "isotope": "17O", "quadrupole_coupling_size_MHz": 1.17, "highest_NQR_line_MHz": 0.323}, "O3": {"Vzz_1e21_V_per_m2": 2.43, "asymmetry": 0.65, "isotope": "17O", "quadrupole_coupling_size_MHz": 1.51, "highest_NQR_line_MHz": 0.423}, "O4": {"Vzz_1e21_V_per_m2": 1.56, "asymmetry": 0.62, "isotope": "17O", "quadrupole_coupling_size_MHz": 0.969, "highest_NQR_line_MHz": 0.273}, "O5": {"Vzz_1e21_V_per_m2": 1.81, "asymmetry": 0.55, "isotope": "17O", "quadrupole_coupling_size_MHz": 1.12, "highest_NQR_line_MHz": 0.319}, "O6": {"Vzz_1e21_V_per_m2": 1.7, "asymmetry": 0.7, "isotope": "17O", "quadrupole_coupling_size_MHz": 1.05, "highest_NQR_line_MHz": 0.292}, "O7": {"Vzz_1e21_V_per_m2": 1.84, "asymmetry": 0.88, "isotope": "17O", "quadrupole_coupling_size_MHz": 1.14, "highest_NQR_line_MHz": 0.307}, "O8": {"Vzz_1e21_V_per_m2": 1.95, "asymmetry": 0.9, "isotope": "17O", "quadrupole_coupling_size_MHz": 1.21, "highest_NQR_line_MHz": 0.325}, "N1": {"Vzz_1e21_V_per_m2": -1.1, "asymmetry": 0.43, "Vzz_axis": "at 35° to its shortest bond (to Zr)", "isotope": "14N", "quadrupole_coupling_size_MHz": 0.543, "highest_NQR_line_MHz": 0.466}, "N2": {"Vzz_1e21_V_per_m2": -1.47, "asymmetry": 0.86, "Vzz_axis": "at 26° to its shortest bond (to Zr)", "isotope": "14N", "quadrupole_coupling_size_MHz": 0.726, "highest_NQR_line_MHz": 0.7}, "N3": {"Vzz_1e21_V_per_m2": -0.63, "asymmetry": 0.77, "Vzz_axis": "at 58° to its shortest bond (to Zr)", "isotope": "14N", "quadrupole_coupling_size_MHz": 0.313, "highest_NQR_line_MHz": 0.295}, "N4": {"Vzz_1e21_V_per_m2": 1.54, "asymmetry": 0.1, "Vzz_axis": "at 70° to its shortest bond (to Zr)", "isotope": "14N", "quadrupole_coupling_size_MHz": 0.759, "highest_NQR_line_MHz": 0.587}, "N5": {"Vzz_1e21_V_per_m2": -1.29, "asymmetry": 0.69, "Vzz_axis": "at 28° to its shortest bond (to Zr)", "isotope": "14N", "quadrupole_coupling_size_MHz": 0.639, "highest_NQR_line_MHz": 0.589}, "N6": {"Vzz_1e21_V_per_m2": 1.55, "asymmetry": 0.73, "Vzz_axis": "at 31° to its shortest bond (to Zr)", "isotope": "14N", "quadrupole_coupling_size_MHz": 0.769, "highest_NQR_line_MHz": 0.716}, "N7": {"Vzz_1e21_V_per_m2": 1.27, "asymmetry": 0.89, "Vzz_axis": "at 60° to its shortest bond (to Zr)", "isotope": "14N", "quadrupole_coupling_size_MHz": 0.626, "highest_NQR_line_MHz": 0.61}, "N8": {"Vzz_1e21_V_per_m2": 0.94, "asymmetry": 0.8, "Vzz_axis": "at 20° to its shortest bond (to Zr)", "isotope": "14N", "quadrupole_coupling_size_MHz": 0.463, "highest_NQR_line_MHz": 0.44}, "N9": {"Vzz_1e21_V_per_m2": 1.46, "asymmetry": 0.55, "Vzz_axis": "at 83° to its shortest bond (to Zr)", "isotope": "14N", "quadrupole_coupling_size_MHz": 0.72, "highest_NQR_line_MHz": 0.639}, "N10": {"Vzz_1e21_V_per_m2": 1.36, "asymmetry": 0.98, "isotope": "14N", "quadrupole_coupling_size_MHz": 0.673, "highest_NQR_line_MHz": 0.67}, "N11": {"Vzz_1e21_V_per_m2": 1.36, "asymmetry": 0.9, "Vzz_axis": "at 24° to its shortest bond (to Zr)", "isotope": "14N", "quadrupole_coupling_size_MHz": 0.671, "highest_NQR_line_MHz": 0.654}, "N12": {"Vzz_1e21_V_per_m2": -0.86, "asymmetry": 0.95, "Vzz_axis": "at 60° to its shortest bond (to Zr)", "isotope": "14N", "quadrupole_coupling_size_MHz": 0.424, "highest_NQR_line_MHz": 0.418}, "N13": {"Vzz_1e21_V_per_m2": -1.15, "asymmetry": 0.99, "isotope": "14N", "quadrupole_coupling_size_MHz": 0.568, "highest_NQR_line_MHz": 0.567}, "N14": {"Vzz_1e21_V_per_m2": -1.3, "asymmetry": 0.39, "Vzz_axis": "at 48° to its shortest bond (to Zr)", "isotope": "14N", "quadrupole_coupling_size_MHz": 0.643, "highest_NQR_line_MHz": 0.545}, "N15": {"Vzz_1e21_V_per_m2": 1.31, "asymmetry": 0.88, "Vzz_axis": "at 36° to its shortest bond (to Zr)", "isotope": "14N", "quadrupole_coupling_size_MHz": 0.647, "highest_NQR_line_MHz": 0.628}, "N16": {"Vzz_1e21_V_per_m2": 1.3, "asymmetry": 0.71, "Vzz_axis": "at 72° to its shortest bond (to Zr)", "isotope": "14N", "quadrupole_coupling_size_MHz": 0.644, "highest_NQR_line_MHz": 0.598}}}, "structure": {"cell": {"a": 8.778, "b": 8.787, "c": 8.788, "alpha": 109.43, "beta": 109.45, "gamma": 109.49}, "sites": [["Zr", "1a", 0, 0, 0], ["Zr", "1a", 0.0086, 0.5193, 0.5016], ["Zr", "1a", 0.0429, 0.2254, 0.7486], ["Zr", "1a", 0.2238, 0.695, 0.9692], ["Zr", "1a", 0.2523, 0.9665, 0.7051], ["Zr", "1a", 0.2632, 0.4754, 0.2249], ["Zr", "1a", 0.284, 0.258, 0.4652], ["Zr", "1a", 0.4683, 0.7306, 0.6819], ["Zr", "1a", 0.4986, 0.4368, 0.9308], ["Zr", "1a", 0.5101, 0.9445, 0.4347], ["Zr", "1a", 0.5323, 0.2269, 0.2615], ["Zr", "1a", 0.7156, 0.1856, 0.961], ["Zr", "1a", 0.7397, 0.9658, 0.2121], ["Zr", "1a", 0.7526, 0.4738, 0.7131], ["Zr", "1a", 0.7825, 0.7568, 0.4586], ["Zr", "1a", 0.9572, 0.7129, 0.1729], ["O", "1a", 0.0149, 0.9683, 0.7528], ["O", "1a", 0.0252, 0.0089, 0.2613], ["O", "1a", 0.2171, 0.7118, 0.2285], ["O", "1a", 0.4823, 0.2143, 0.9899], ["O", "1a", 0.5255, 0.519, 0.7291], ["O", "1a", 0.7929, 0.2456, 0.2444], ["O", "1a", 0.9762, 0.2431, 0.9714], ["O", "1a", 0.9763, 0.4265, 0.7045], ["N", "1a", 0.0291, 0.7391, 0.4437], ["N", "1a", 0.203, 0.4574, 0.4399], ["N", "1a", 0.2399, 0.2012, 0.6711], ["N", "1a", 0.2578, 0.7451, 0.7586], ["N", "1a", 0.2823, 0.2322, 0.1981], ["N", "1a", 0.2941, 0.4863, 0.9876], ["N", "1a", 0.4803, 0.9411, 0.173], ["N", "1a", 0.4917, 0.9882, 0.6867], ["N", "1a", 0.5129, 0.2054, 0.4924], ["N", "1a", 0.522, 0.7008, 0.4526], ["N", "1a", 0.7073, 0.7034, 0.1808], ["N", "1a", 0.7226, 0.9286, 0.945], ["N", "1a", 0.7435, 0.5076, 0.4793], ["N", "1a", 0.7639, 0.4377, 0.9543], ["N", "1a", 0.7898, 0.0246, 0.4901], ["N", "1a", 0.9926, 0.7476, 0.9443]], "relaxed_in": "r²SCAN", "starting_structure": "a calculated one from the Materials Project"}, "ground_state": {"method": "r²SCAN", "program": "dft", "energy_above_hull_meV_per_atom": 0, "magnetic_order": "none"}, "notes_on_the_results": {"notes": ["By Löwdin's projections, N2's p orbital along the axis of Vzz holds 1.45 electrons, and the two across it 1.43 each on average; N4's p orbital along the axis of Vzz holds 1.41 electrons, and the two across it 1.44 each on average; N6's p orbital along the axis of Vzz holds 1.41 electrons, and the two across it 1.45 each on average. These counts move charge from anions to cations, so they compare only between sites with like neighbours, and to about 0.03 electron. In our tests an imbalance of under 0.2 electron followed the gradient poorly.", "Where the asymmetry is near 1, Vzz's sign and axis say little."]}, "run_times": {"this_property": ["r²SCAN single point with electric field gradients (40 atoms, 96 k-points): 61 s on 16 vCPUs (AMD EPYC).", "r²SCAN single point (40 atoms, 96 k-points): 78 s on 16 vCPUs (AMD EPYC).", "Together these used 37 vCPU-minutes."]}}